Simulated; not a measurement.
{"property": "capture of carriers at a defect's level", "host": "zinc-blende GaAs", "formula": "GaAs", "space_group": "F-43m", "defect": "N on a site of As next to Sn on a site of Ga", "symbol": "N_As–Sn_Ga", "level": "(0/-1)", "series": ["Capture at the levels of N_As–Sn_Ga in zinc-blende GaAs", "Capture at the (0/-1) level of N_As in zinc-blende GaAs, alone and with a neighbouring defect", "Capture at the (0/-1) level of Sn_Ga in zinc-blende GaAs, alone and with a neighbouring defect"], "method": "Every value is calculated by DFT, and not measured, in our plane-wave PAW DFT code. Each is under its method's name: the screened hybrid HSE06; DD-r²SCAN, which is r²SCAN with a share of 1/ε∞ = 0.086 of unscreened exact exchange; the middle-range hybrid HISS; or plain r²SCAN, whose gap is too narrow. The cell has 216 sites, on r²SCAN's lattice, with one mean-value k-point and smooth cutoffs centred on 480 eV (HSE06 and HISS) and 510 eV (DD-r²SCAN and r²SCAN). The defect's runs and the band edges take large frozen cores for As. Each charge's start came from a search of many sites, shapes and spins in r²SCAN and HSE06, on an earlier build. HSE06 relaxed those starts. To find two states that a downhill path joins, one charge's structure is then given the other charge and relaxed. Each method relaxed both states at those spins, and followed each along the line through the minima, with closed shells kept unpolarised. Lower electronic states were searched for at both minima's structures, and not at the other points. The points take a looser SCF tolerance than the default, which moved a test's energy by under 0.2 meV. Where the carrier leaves its orbital on the defect, the difference of the two curves is extended as a straight line. Levels have Kumagai and Oba's correction (Phys. Rev. B 89, 195205), and count from that method's own band edges. The ions beyond the cell are added, as a second vibration that a point charge displaces, to the relaxation energies, Huang–Rhys factors, light, barriers and cross-sections. Cross-sections follow Alkauskas, Yan and Van de Walle (Phys. Rev. B 90, 075202), on each method's anharmonic curves. All take HSE06's electron–phonon coupling with the bands within 26 meV of the edge, uncorrected for the cell's charge, and a point charge's Sommerfeld factor at HSE06's harmonic mean mass. That analysis is by our own code. There is no spin–orbit coupling, dispersion term, vibrational entropy or narrowing of the gap by vibrations.", "lab_check": {"result": "This kind missed most of the marks that were set before it was compared with measurements. Only its levels passed. The figures are HSE06's, mostly for Si, Ge and GaN, and no gate oxide or silicon nitride was checked.", "levels": "Passed in HSE06 and DD-r²SCAN, and missed in the other two. 55 of 57 were found, and missed by 0.13 eV on average (10% of the gap), and by up to 0.67. DD-r²SCAN's missed by 0.13, HISS's by 0.18 and r²SCAN's by 0.28. Differences within a host missed by 0.14 eV, which is 90% of their mean size, though those over 0.2 eV had the right sign in 93% of pairs. The only three in oxides (Ga₂O₃ and ZnO) were all about 0.4 eV too shallow (34 to 71% of their depth). HSE06's gaps of GaN and AlN are 8% too narrow, and the other hybrids' 5 to 16% too wide. Oxides' gaps may be further off.", "relaxation_energies": "Missed. 20 were too large by 0.17 eV on average (53% of the measured mean), as an offset and not a factor, and the other hybrids' were larger still. In GaN about 0.07 eV of that comes from how the measured ones are defined. Changes within a host were good to 28%, and those over 0.1 eV had the right sign in 96% of pairs. Ten phonon energies were 37% too low, largely as they leave out the ions beyond the cell.", "light": "Missed. All 16 energies were too low, by 0.45 eV on average (17%; DD-r²SCAN's missed by 12% and HISS's by 11%) and by up to 1.3 in ZnO, though changes over 0.2 eV within a host all had the right sign. Ten widths in GaN were within 11% on average, but their order was unreliable.", "cross_sections": "Missed badly. 30 of 44 got a value. The 16 that release under three times their relaxation energy were off by a median factor of 10, and by up to 10⁵. The other 14 were off by a median factor of about 6,000, and by up to 10¹⁰ or more, nearly all too low, as were all 7 at attractive centres.", "barriers": "Missed. The cross-sections' own had a value for only 11, which missed by 0.02 eV on average, or as much as their size. Of the 16 classical barriers on the curves, 8 were under 0.1 eV, and the rest were 0.12 to 2.3 eV. So a high barrier or a small cross-section here doesn't show that the real capture is slow."}, "known_error": "A random sample, of 69 levels of 25 defects, was repeated in HSE06 in a cell about twice as large, at one k-point. In gaps over 2 eV the levels moved by 0.3% of the gap on average, the relaxation energies by 1.5% of their mean and the barriers by 5% of theirs. In narrower gaps those were 1.3%, 7% and 27%, the last mostly in a few cases. Cross-sections typically moved under twofold, but at worst by over 10⁵ (in Ge). By the later, fuller set of those repeats, about one in nine distances between the minima, and one in seven Huang–Rhys factors, moved by 10% or more. Searching 26 crossings in all coordinates changed their barriers by about 20% of their mean, and lowered 5 by over 0.1 eV. In a small cell, VASP's HSE06 repeated 172 sums of the two relaxation energies to 0.3% of their mean in the wider gaps, and to 0.5% in the narrower. In one more it ended in another electronic state, and was 55% higher. A barrier that rests on an extended curve is rough. Searching 61 defects again, with three times the random moves, found a lower state at 7 of their 183 stable charges (4%).", "definitions": "Q is the mass-weighted distance along the straight line from the higher charge's minimum (x = 0) to the lower's (x = 1). A charge's relaxation energy is its energy at the other's structure above its own minimum. Its phonon energy is from the cell's curvature along Q about that minimum, and its Huang–Rhys factor counts the phonons in its relaxation. A barrier on the curves is the least classical energy at which the two states meet, with the carrier at its band's edge. Tunnelling or a crossing off the line can make a real activation energy far lower, and a repulsive centre's field adds to it. Marcus's is (released − λ)²/4λ, for the mean relaxation energy λ, where the two are within twofold. A capture is inverted if it releases more than the final charge's relaxation energy. Light's energies are vertical ones, between the level and that band's edge. They're given where they lie in the gap and both charges keep the carrier on the defect, and don't show that it glows. A width is at half height, for a Gaussian. It takes one vibration along the line for all those in the cell, and so is narrower than they would give wherever soft and stiff ones both take part. A cross-section is for direct capture by many phonons alone, into one final structure, and is the coefficient over √(3kT/m), with the density-of-states mass. It leaves out capture through excited or hydrogen-like states, other vibrations, Auger capture and light, so a real one can be far larger. The carrier is taken to be in its band, though many oxides trap holes by themselves. A host's atom between the sites, with an empty site beside it, has sometimes just swung aside by about 1 Å, with its bonds whole. A small v is a vacancy.", "notes_with_values_in_HSE06_unless_they_name_another_method": ["Some of these results are doubtful; see the notes after them."], "band_gap_eV": {"HSE06": 1.35, "DD-r²SCAN": 1.35, "HISS": 1.72, "r²SCAN": 0.96}, "level_above_valence_band_eV": {"HSE06": 1.12, "DD-r²SCAN": 1.11, "HISS": 1.23, "r²SCAN": 0.92}, "distance_between_the_minima_u½Å": {"HSE06": 3.59, "DD-r²SCAN": 3.47, "HISS": 3.39, "r²SCAN": 3.46}, "longest_move_of_an_atom_Å": {"HSE06": 0.47, "DD-r²SCAN": 0.45, "HISS": 0.45, "r²SCAN": 0.44}, "part_of_each_relaxation_energy_from_ions_beyond_the_cell_eV": 0.01, "states": [{"charge": 0, "net_spin_μB": 1, "structure_in_HSE06": "One N lies 0.32 Å from a 4-fold site of As, with 3 Ga at 2.01 Å and 1 Sn at 2.40 Å. One Sn lies 0.38 Å from a 4-fold site of Ga, with 1 N at 2.40 Å and 3 As at 2.67 Å. Those two atoms are 2.40 Å apart.", "relaxation_energy_eV": {"HSE06": 0.43, "DD-r²SCAN": 0.41, "HISS": 0.45, "r²SCAN": 0.37}, "phonon_energy_meV": {"HSE06": 17, "DD-r²SCAN": 16, "HISS": 17, "r²SCAN": 16}, "Huang_Rhys_factor": {"HSE06": 25.0, "DD-r²SCAN": 24.0, "HISS": 25.0, "r²SCAN": 23.0}}, {"charge": -1, "net_spin_μB": 0, "structure_in_HSE06": "One N lies 0.79 Å from a 4-fold site of As, with 3 Ga at 1.91 to 1.92 Å. One Sn lies 0.37 Å from a 4-fold site of Ga, with 3 As at 2.68 to 2.69 Å and 1 N at 2.88 Å. Those two atoms are 2.88 Å apart.", "relaxation_is_a_rough_one_from_an_extended_curve_in": "r²SCAN", "relaxation_energy_eV": {"HSE06": 0.28, "DD-r²SCAN": 0.26, "HISS": 0.38, "r²SCAN": 0.22}, "phonon_energy_meV": {"HSE06": 15, "DD-r²SCAN": 15, "HISS": 18, "r²SCAN": 14}, "Huang_Rhys_factor": {"HSE06": 18.0, "DD-r²SCAN": 17.0, "HISS": 21.0, "r²SCAN": 15.0}}], "electron_capture": {"reaction": "N_As–Sn_Ga(0) + e⁻ → N_As–Sn_Ga(-1)", "centre": "neutral", "energy_released_eV": {"HSE06": 0.23, "DD-r²SCAN": 0.23, "HISS": 0.49, "r²SCAN": 0.03}, "barrier_rests_on_an_extended_curve_in": "HISS", "barrier_on_the_curves_eV": {"HSE06": 0.0, "DD-r²SCAN": 0.0, "HISS": 0.01, "r²SCAN": 0.05}, "Marcus's_barrier_eV": {"HSE06": 0.01, "DD-r²SCAN": 0.01, "HISS": 0.0, "r²SCAN": 0.06}, "emitted_light_eV": {"HISS": 0.1}, "absorbed_light_that_frees_the_carrier_eV": {"HSE06": 0.66, "DD-r²SCAN": 0.64, "HISS": 0.93, "r²SCAN": 0.4}, "direct_multiphonon_cross_section_at_300_K_cm²": {"HSE06": 1.8e-13, "DD-r²SCAN": 2.2e-13, "HISS": 1.7e-13, "r²SCAN": 1.2e-14}, "its_range_among_the_hybrids_in_decades": 0.1, "in_HSE06": {"coupling_eV_per_u½Å": 0.069, "coupling_taken_at": "N_As–Sn_Ga(-1)", "Sommerfeld_factor_at_300_K": 1.0, "coefficient_at_300_K_cm³_per_s": 8.4e-06, "cross_section_cm²": {"150 K": 3e-13, "450 K": 1.3e-13}, "its_activation_energy_near_300_K_eV": -0.02}}, "hole_capture": {"reaction": "N_As–Sn_Ga(-1) + h⁺ → N_As–Sn_Ga(0)", "centre": "attractive", "energy_released_eV": {"HSE06": 1.12, "DD-r²SCAN": 1.11, "HISS": 1.23, "r²SCAN": 0.92}, "barrier_rests_on_an_extended_curve_in": "HSE06, DD-r²SCAN, HISS and r²SCAN", "barrier_on_the_curves_eV": {"HSE06": 0.29, "DD-r²SCAN": 0.32, "HISS": 0.42, "r²SCAN": 0.19}, "Marcus's_barrier_eV": {"HSE06": 0.41, "DD-r²SCAN": 0.45, "HISS": 0.41, "r²SCAN": 0.34}, "emitted_light_eV": {"HSE06": 0.69, "DD-r²SCAN": 0.71, "HISS": 0.79, "r²SCAN": 0.55}, "its_width_at_0_K_eV": {"HSE06": 0.2, "DD-r²SCAN": 0.2, "HISS": 0.21, "r²SCAN": 0.19}, "absorbed_light_that_frees_the_carrier_eV": {"HISS": 1.62}, "doubts_on_the_cross_section": "An attractive centre often captures much faster through its hydrogen-like states.", "direct_multiphonon_cross_section_at_300_K_cm²": {"HSE06": 4.4e-19, "DD-r²SCAN": 1.8e-19, "HISS": 9.9e-21, "r²SCAN": 1.1e-17}, "its_range_among_the_hybrids_in_decades": 1.6, "in_HSE06": {"coupling_eV_per_u½Å": 0.0027, "coupling_taken_at": "N_As–Sn_Ga(0)", "Sommerfeld_factor_at_300_K": 4.5, "coefficient_at_300_K_cm³_per_s": 6.8e-12, "cross_section_cm²": {"150 K": 2.2e-21, "450 K": 5e-18}, "its_activation_energy_near_300_K_eV": 0.18}}, "agreement_between_methods": {"the_level_lies": {"in the gap's upper half": "HSE06, DD-r²SCAN, HISS and r²SCAN"}, "the_lower_barrier_on_the_curves_is": {"the electron's": "HSE06, DD-r²SCAN, HISS and r²SCAN"}, "the_electron's_capture_is": {"not inverted": "HSE06, DD-r²SCAN and r²SCAN", "inverted": "HISS"}, "the_hole's_capture_is": {"inverted": "HSE06, DD-r²SCAN, HISS and r²SCAN"}, "range_of_λ_among_the_hybrids_as_percent_of_its_mean": 22}, "atoms_in_HSE06": {"orbital_that_takes_the_carrier": "By Löwdin's projections at x = 0.5 and one k-point, which can make like atoms differ, it has 26% on Sn1 (mostly s), 24% on N1 (mostly p), 7% on As2 (mostly p), 7% on As1 (mostly p) and 6% on As3 (mostly p), and 9% on the half of the atoms that is furthest from the defect.", "bonds_and_near_distances_that_change_most_Å_from_0_to_-1": ["N1–Sn1 2.399 → 2.875", "Ga2–N1 2.011 → 1.912", "Ga1–N1 2.010 → 1.912", "Ga3–N1 2.015 → 1.919", "Ga5–As1 2.458 → 2.419", "Ga4–As2 2.458 → 2.419"], "columns": "atom | place at x = 0, in Å from the defect's middle | move to x = 1, in Å | moments at x = 0 and 1, in μB | Bader charges likewise", "nearest_atoms": ["N1 | 0.69 -0.69 -0.70 | 0.27 -0.27 -0.28 | 0.20 0.00 | -1.51 -1.59", "Sn1 | -0.69 0.69 0.70 | 0.00 0.00 0.02 | 0.20 0.00 | 0.92 0.68", "Ga1 | 1.77 0.62 -1.78 | 0.04 -0.09 -0.04 | 0.02 0.00 | 1.04 1.10", "Ga2 | -0.62 -1.77 -1.78 | 0.09 -0.04 -0.04 | 0.02 0.00 | 1.04 1.10", "Ga3 | 1.77 -1.77 0.61 | 0.04 -0.04 -0.09 | 0.02 0.00 | 1.04 1.10", "As1 | -2.38 -0.54 2.37 | -0.04 0.06 0.04 | 0.08 0.00 | -0.80 -0.83", "As2 | 0.54 2.38 2.37 | -0.06 0.04 0.04 | 0.08 0.00 | -0.80 -0.83", "As3 | -2.36 2.36 -0.54 | -0.03 0.03 0.07 | 0.07 0.00 | -0.81 -0.84", "Ga4 | -0.94 3.76 3.76 | -0.01 0.04 0.04 | 0.02 0.00 | 0.81 0.81", "Ga5 | -3.76 0.94 3.76 | -0.04 0.01 0.04 | 0.02 0.00 | 0.81 0.81"]}, "curves_in_HSE06": {"columns": "x | Q in u½Å | the cell's energy in eV above its own minimum, of N_As–Sn_Ga(0) | of N_As–Sn_Ga(-1). Brackets mark a point that the curve leaves out, as one charge's electrons are changing their state there or before it, and a dash one that wasn't obtained.", "points": ["-1.44 | -5.18 | 2.690 | –", "-1.22 | -4.38 | 1.483 | (2.008)", "-1.00 | -3.59 | 0.781 | (1.284)", "-0.57 | -2.06 | 0.175 | (0.611)", "0.00 | 0.00 | 0.000 | 0.269", "0.25 | 0.90 | 0.027 | 0.166", "0.50 | 1.80 | 0.105 | 0.080", "0.75 | 2.69 | 0.235 | 0.021", "1.00 | 3.59 | 0.413 | 0.000", "1.64 | 5.89 | 1.069 | 0.153", "2.26 | 8.11 | (1.718) | 0.613", "2.87 | 10.33 | – | 1.430", "3.47 | 12.45 | – | 2.636"]}, "host_crystal": {"primitive_cell_Å": ["2.8340 -2.8341 0.0000", "-2.8340 0.0000 -2.8340", "2.8340 2.8341 0.0000"], "supercell_matrix": [[3, 6, 3], [3, 0, 3], [3, 0, -3]], "nearest_image_Å": 17, "means_over_directions_in_r²SCAN": {"optical_permittivity": 11.67, "static_permittivity": 13.6, "mean_longitudinal_optical_phonon_meV": 36}, "masses_of_one_band_and_valley_in_HSE06": {"electron": {"density_of_states": 0.061, "harmonic_mean": 0.061}, "hole": {"density_of_states": 0.58, "harmonic_mean": 0.13}}}, "notes_on_the_results": {"notes_with_values_in_HSE06_unless_they_name_another_method": ["In this host bonds that should be equal can come out slightly unequal. "]}, "run_times": ["HSE06 relaxation and search for lower electronic states in our DFT code, 3 runs (216 atoms): 44 to 63 s each on one H100.", "HSE06 in our DFT code: both charges' relaxations, the points of both curves, and the searches for lower electronic states (216 atoms): 436 s on one H100.", "HSE06 relaxation of the perfect supercell, and band edges in the primitive cell, in our DFT code (216 atoms): 14 s on one H200.", "HSE06 electron–phonon couplings with the band edges in our DFT code (216 atoms): 499 s on one H100.", "DD-r²SCAN in our DFT code: both charges' relaxations, the points of both curves, and the searches for lower electronic states (216 atoms): 464 s on one H100.", "DD-r²SCAN relaxation of the perfect supercell, and band edges in the primitive cell, in our DFT code (216 atoms): 17 s on one H100.", "HISS in our DFT code: both charges' relaxations, the points of both curves, and the searches for lower electronic states (216 atoms): 487 s on one H100.", "HISS relaxation of the perfect supercell, and band edges in the primitive cell, in our DFT code (216 atoms): 37 s on one H100.", "r²SCAN in our DFT code: both charges' relaxations, the points of both curves, and the searches for lower electronic states (216 atoms): 3,192 s on 32 vCPUs (Intel Xeon 6975P-C).", "r²SCAN relaxation of the perfect supercell, and band edges in the primitive cell, in our DFT code (216 atoms): 69 s on 32 vCPUs (AMD EPYC 9755)."]}